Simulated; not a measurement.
{"formula": "Sc4FeCo", "space_group": "P4/mmm", "property": "magnetocrystalline anisotropy and orbital moments", "method": {"name": "r²SCAN with spin–orbit coupling, in the projected form, by second variation, summed by tetrahedra", "program": "dft", "known_error": "On 20 ferromagnetic metals in our tests, given their measured structures and orders, it had the measured easy direction for 16 and the anisotropy constant within a factor of two for 10, but another order can reverse its sign. r²SCAN has no unique form for spins that can tilt. On 60 random magnets with small cells, in the DFT code but with smearing, older PAW data and coarser k-meshes, the spin–orbit part in its multicollinear form, which we trust less, differed from the projected form's by a median of 21%, and had the other sign for 6. In the projected form, second variation came within 10% of self-consistent runs for 56 of the 58 of those that had both."}, "notes": ["The anisotropy is for 0 K, and includes the dipolar energy. We haven't tested the orbital moments against measurements.", "An element's sites are numbered as they come in the structure.", "The remaining notes are on the crystal's structure and ground state.", "r²SCAN puts the magnetic metals Cr, Fe and Co too low in energy beside many of their compounds, so one that has been made can seem unstable, most of all where that element is among its competing phases.", "r²SCAN can give a metal moments that are too large, or that the real one lacks, and can choose the wrong order."], "caution": "Some of these results are doubtful; see the notes after them.", "structure": {"cell": {"a": 3.194, "c": 11.423}, "sites": [["Sc", "2g", 0, 0, 0.3677], ["Sc", "2h", 0.5, 0.5, 0.1347], ["Fe", "1a", 0, 0, 0], ["Co", "1d", 0.5, 0.5, 0.5]], "relaxed_in": "r²SCAN", "starting_structure": "a calculated one from the Alexandria database"}, "values": {"anisotropy_constant_MJ_per_m3": -0.03, "anisotropy_energy_meV_per_magnetic_atom": -0.011, "easy_plane_at_right_angles_to": "c", "direction_is_clear_of_the_k_point_error": false, "spin_magnetisation_T": 0.18, "orbital_moments_μB": {"spins along c": {"Sc1": -0.006, "Sc2": -0.004, "Fe": 0.048, "Co": 0.046}, "spins along a": {"Sc1": -0.004, "Sc2": -0.003, "Fe": 0.05, "Co": 0.048}}}, "ground_state": {"method": "r²SCAN", "program": "dft", "energy_above_hull_meV_per_atom": 45, "magnetic_order": "ferromagnetic"}, "notes_on_the_results": {"notes": ["Spin–orbit coupling is added to the collinear state by second variation. In r²SCAN the spin moments within atomic spheres are Sc1 −0.15, Sc2 −0.30, Fe 2.16, Co 1.41 μB. The magnetic atoms are taken to be those of Fe and Co.", "The spins come out lying in the plane at right angles to c. Along c they cost 0.0109 meV per magnetic atom more, so K = −0.0300 MJ/m³, to within about 0.0200 from the k-points and how they are summed. K is too near its error, so which direction is easier isn't settled.", "In meV per magnetic atom, the energy along a less that along c is made of +0.0026 from spin–orbit coupling in second variation with smearing, −0.0016 from removing the smearing and −0.0119 from the dipolar fields between the atoms (without a sample's shape). Half the change in each element's spin–orbit energy is Sc +0.0056, Fe +0.0056, Co −0.0085. That splits what two elements cause together equally between them, and would add up to the first part if second order were exact. The shares leave out what removing the smearing adds, so they are at best a rough guide to which element causes the anisotropy.", "Orbital moments are means over a site's atoms, projected on orthogonalised (Löwdin) atomic orbitals, in second variation, and positive where parallel to the atom's spin.", "The anisotropy field 2|K|/M would be 0.43 T, but no field, magnetic hardness or energy product is given as a value, since K's sign isn't settled.", "The elements' parts nearly cancel, so second variation may be far off a self-consistent result.", "The dipolar part is summed over the spin density of the run without spin–orbit coupling. It leaves out each atom's field on itself, taking an atom to be all the points that lie nearest to it. With touching spheres as the atoms, it would be −0.0127 meV per magnetic atom, in place of −0.0119.", "In its projected form, r²SCAN sees the spin density only along the direction that is being tested, so a tilt of the spins away from that direction has no exchange field.", "The finest k-mesh has 3,456 points. The directions' energies are summed on it by tetrahedra, which have no smearing but converge more slowly with the k-mesh. The density, the spin and orbital moments and the elements' shares have a Gaussian smearing of 0.1 eV. The PAW data and the cutoff, of 561 eV, are the defaults of the DFT code."]}, "run_times": {"this_property": ["r²SCAN single point (6 atoms, 432 k-points, spin-polarised): 24 s on 4 vCPUs (Intel Xeon).", "NumPy and SciPy, dipolar sum over the spin density: 4 s on 4 vCPUs (Intel Xeon).", "r²SCAN single point with force-theorem magnetic anisotropy, continued from the converged state (6 atoms, 432 k-points, 3,456-point k-mesh for the non-self-consistent bands, spin-polarised): 2.2 min on 4 vCPUs (Intel Xeon).", "Together these used 11 vCPU-minutes."]}}